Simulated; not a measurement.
{"material": "amorphous Si₅₇Ca₄₃ oxide", "family": "silicate glasses and oxynitrides", "design": {"base": "Si", "second": "Ca", "second_percent": 43, "third": null, "third_percent": 0, "fourth": null, "fourth_percent": 0, "nitrogen": 0}, "nominal_atomic_percent": {"Ca": 16.73, "O": 61.09, "Si": 22.18}, "method": "One cell of this glass, which learned potentials quenched from the melt and DFT then relaxed. One cell's values scatter about the glass's. Springs kept the hot anions from pairing. So fast a quench leaves more disorder than a real glass has, and the composition may really crystallise or unmix. VASP then calculated the cells in r²SCAN+rVV10 at one k-point, without spin. A cell counts as relaxed if no force is over 0.15 eV/Å. A learned potential proposes how the ions follow a strain or a field, and directions in which it slides are pinned. That can leave one cell's modulus a fifth too high. The moduli are Voigt's averages, an upper bound. Neighbours are counted within 1.32 times the cation's usual distance to its three nearest anions, and their means are over the cations. The mean bond length averages each kind of bond's median. The formation energy is from the elements' crystals and molecules, whose runs had their own cutoff and k-meshes, with no correction. The electrons' responses are plain r²SCAN's. The spectrum is of independent electrons on a finer mesh, with the empty bands raised by HSE06's shift. Tauc's line is fitted where α is 30,000 to 200,000 per cm, and no gap is given where it ends well below the cells' lowest transitions. The index is at 633 nm, from ε∞ in a finite field, with that spectrum's dispersion.", "check_against_measurements": {"summary": "Against measurements on dense films and bulk glasses of oxides and oxynitrides, this method's mean error, and its root-mean-square error in a change, were: density 1% low and 5% (45 cases); Young's modulus 18% low and 21% (29 cases); index 1% high and 3% (34 cases); dielectric constant κ 3% low and 37% (76 cases); Tauc gap 13% low and 23% (31 cases, and 1 with no value). Over amorphous materials of all sorts, they were 1% high and 2% for 50 bond lengths, and 1% high and 13% for 53 coordination numbers. No formation energy or thermal conductivity was compared.", "properties": {"density": {"bar": "met", "least_change_taken_as_resolved": "12%"}, "Young's modulus": {"bar": "missed, with an error in a change of 21% (23% among films), against a bar of 11% and 64% for predicting no change", "least_change_taken_as_resolved": "26%"}, "refractive index": {"bar": "missed, with an error in a change of 4.1% among films, against a bar of 3.5% and 19% for predicting no change", "least_change_taken_as_resolved": "7%"}, "dielectric constant κ": {"bar": "missed, with an error in a change of 37% (45% among films), against a bar of 15% and 90% for predicting no change", "least_change_taken_as_resolved": "57%"}, "Tauc gap": {"bar": "missed, with an error in a change of 23%, against a bar of 9% and 39% for predicting no change", "least_change_taken_as_resolved": "26%"}, "mean bond length": {"bar": "missed, with an error in a change of 2.7% among films, against a bar of 2% and 22% for predicting no change", "least_change_taken_as_resolved": "4%"}, "mean coordination number": {"bar": "missed, with an error in a change of 13% (15% among films), against a bar of 10% and 69% for predicting no change", "least_change_taken_as_resolved": "17%"}}}, "atoms_in_the_cell": {"Ca": 17, "O": 61, "Si": 22}, "density_g_per_cm3": 2.744, "youngs_modulus_gpa": 69.81, "mean_coordination": 4.821, "mean_bond_length_angstrom": 2.021, "formation_energy_ev_per_atom": -3.192, "static_dielectric_constant": 8.103, "refractive_index": 1.617, "tauc_gap_ev": 6.448, "bulk_modulus_gpa": 35.271, "shear_modulus_gpa": 29.83, "electronic_dielectric_constant": 2.573, "hse06_gap_between_levels_at_gamma_ev": 5.851, "failures": [], "structure_from_the_learned_potential": {"cubic_cell_side_angstrom": 11.159, "positions_angstrom": {"Ca": [[3.071, 1.88, 0.717], [4.207, 0.707, 8.048], [2.31, 0.921, 4.863], [5.209, 5.159, 2.08], [1.817, 6.914, 6.7], [9.646, 0.638, 5.014], [0.896, 0.886, 8.428], [5.365, 7.97, 8.106], [10.447, 3.561, 6.139], [3.836, 5.811, 9.897], [5.691, 7.018, 4.9], [4.169, 9.822, 2.427], [8.989, 4.741, 1.739], [0.32, 7.097, 10.404], [10.925, 6.523, 3.673], [7.022, 2.415, 1.295], [6.327, 11.115, 4.937]], "O": [[0.829, 8.011, 4.947], [8.335, 10.043, 5.423], [6.193, 0.029, 7.204], [1.186, 3.422, 1.714], [3.439, 2.971, 4.221], [6.805, 4.728, 0.471], [2.653, 4.589, 6.094], [8.467, 2.706, 5.255], [6.808, 4.248, 8.284], [7.788, 0.9, 9.055], [11.137, 6.89, 8.253], [4.732, 3.254, 7.156], [8.986, 3.179, 9.037], [4.16, 5.548, 4.063], [4.88, 2.788, 2.028], [8.451, 11.144, 0.498], [4.303, 0.65, 3.502], [9.291, 2.421, 0.946], [0.373, 3.347, 8.165], [10.327, 4.301, 3.369], [6.541, 4.605, 5.649], [0.565, 6.078, 1.367], [8.837, 6.733, 2.943], [2.581, 7.718, 9.577], [6.094, 9.994, 9.485], [3.131, 5.038, 0.793], [1.627, 4.799, 3.759], [3.705, 8.122, 6.335], [2.477, 10.425, 9.003], [1.242, 9.306, 11.157], [7.387, 0.549, 2.835], [7.911, 7.156, 0.581], [0.621, 9.301, 2.594], [0.582, 2.341, 4.291], [3.977, 9.47, 10.987], [3.722, 10.809, 6.164], [6.838, 8.049, 6.511], [11.053, 5.752, 5.91], [9.939, 1.255, 7.341], [8.253, 9.62, 8.032], [2.51, 1.999, 7.046], [5.958, 2.318, 4.549], [1.01, 4.747, 10.469], [5.86, 6.706, 10.049], [2.373, 11.075, 1.602], [10.194, 1.045, 9.946], [4.737, 0.876, 10.513], [0.45, 10.718, 4.892], [10.976, 0.212, 1.11], [2.676, 9.58, 4.169], [8.001, 9.158, 2.279], [8.424, 5.67, 9.819], [6.03, 10.362, 1.015], [5.13, 9.243, 4.433], [2.769, 4.22, 8.633], [1.84, 2.228, 10.063], [9.097, 5.242, 7.371], [4.917, 5.866, 7.406], [6.192, 7.175, 2.616], [9.412, 7.786, 6.464], [7.268, 4.0, 3.109]], "Si": [[7.701, 7.55, 2.182], [10.165, 6.48, 7.038], [1.008, 10.298, 1.344], [9.214, 1.608, 8.727], [5.221, 10.542, 10.761], [1.367, 3.589, 9.359], [7.139, 10.738, 8.388], [3.825, 9.418, 5.391], [4.71, 2.179, 3.506], [1.028, 9.394, 4.215], [0.571, 3.578, 3.278], [7.537, 10.58, 1.724], [3.11, 3.474, 7.198], [3.038, 4.541, 4.492], [7.135, 6.08, 10.786], [8.214, 8.882, 6.525], [9.752, 1.001, 0.389], [1.524, 4.87, 0.923], [5.76, 4.555, 7.096], [2.568, 9.264, 10.093], [8.342, 4.58, 8.631], [7.199, 3.434, 4.617]]}}, "structure_relaxed_by_dft": {"cubic_cell_side_angstrom": 11.125, "positions_angstrom": {"Ca": [[3.058, 1.87, 0.711], [4.205, 0.715, 8.026], [2.297, 0.913, 4.843], [5.181, 5.145, 2.059], [1.841, 6.869, 6.705], [9.619, 0.641, 4.967], [0.907, 0.865, 8.373], [5.334, 7.961, 8.08], [10.419, 3.541, 6.096], [3.84, 5.792, 9.862], [5.675, 6.996, 4.885], [4.163, 9.756, 2.424], [8.952, 4.743, 1.737], [0.255, 7.091, 10.367], [10.892, 6.501, 3.677], [6.989, 2.411, 1.248], [6.312, 11.093, 4.926]], "O": [[0.844, 7.969, 4.956], [8.307, 10.019, 5.408], [6.173, 11.115, 7.189], [1.167, 3.4, 1.691], [3.416, 2.953, 4.198], [6.77, 4.709, 0.442], [2.64, 4.577, 6.064], [8.439, 2.701, 5.233], [6.787, 4.234, 8.262], [7.775, 0.9, 9.02], [11.105, 6.873, 8.218], [4.716, 3.236, 7.124], [8.967, 3.174, 9.018], [4.139, 5.538, 4.034], [4.861, 2.779, 2.01], [8.422, 0.003, 0.488], [4.301, 0.629, 3.49], [9.265, 2.442, 0.931], [0.357, 3.35, 8.124], [10.276, 4.283, 3.359], [6.519, 4.606, 5.628], [0.535, 6.064, 1.36], [8.785, 6.709, 3.0], [2.569, 7.687, 9.554], [6.095, 9.954, 9.479], [3.113, 5.027, 0.789], [1.605, 4.778, 3.73], [3.705, 8.094, 6.322], [2.488, 10.396, 8.984], [1.234, 9.283, 0.008], [7.403, 0.565, 2.848], [7.926, 7.107, 0.609], [0.605, 9.266, 2.601], [0.563, 2.317, 4.27], [3.967, 9.44, 10.974], [3.702, 10.784, 6.156], [6.82, 8.011, 6.501], [11.04, 5.712, 5.885], [9.919, 1.247, 7.304], [8.252, 9.568, 8.022], [2.49, 1.988, 7.017], [5.93, 2.318, 4.539], [0.987, 4.738, 10.428], [5.854, 6.723, 10.021], [2.37, 11.043, 1.619], [10.181, 1.042, 9.912], [4.734, 0.883, 10.49], [0.447, 10.678, 4.904], [10.932, 0.217, 1.134], [2.672, 9.546, 4.158], [8.001, 9.134, 2.271], [8.415, 5.669, 9.782], [6.016, 10.341, 1.04], [5.13, 9.22, 4.431], [2.756, 4.211, 8.604], [1.834, 2.216, 10.02], [9.06, 5.23, 7.326], [4.881, 5.848, 7.401], [6.151, 7.174, 2.594], [9.396, 7.759, 6.411], [7.226, 3.996, 3.083]], "Si": [[7.678, 7.531, 2.2], [10.142, 6.454, 6.997], [1.001, 10.269, 1.358], [9.202, 1.608, 8.693], [5.214, 10.512, 10.745], [1.351, 3.578, 9.321], [7.135, 10.688, 8.374], [3.819, 9.393, 5.383], [4.692, 2.163, 3.487], [1.025, 9.354, 4.22], [0.55, 3.553, 3.252], [7.529, 10.56, 1.731], [3.093, 3.463, 7.169], [3.017, 4.524, 4.461], [7.124, 6.074, 10.748], [8.196, 8.847, 6.502], [9.73, 1.015, 0.386], [1.502, 4.858, 0.91], [5.737, 4.544, 7.076], [2.562, 9.231, 10.075], [8.323, 4.572, 8.598], [7.172, 3.434, 4.594]]}}, "run_times": ["melt and quench on the learned potential PET-MAD-S 1.6 (with VASP's single points, to correct its pressure), 6 runs (98 to 100 atoms): 4,605 to 5,032 s each on 4 vCPUs (AMD EPYC).", "r²SCAN+rVV10 relaxation in VASP, 6 runs (98 to 100 atoms): 314 to 1,142 s each on 16 vCPUs (AMD EPYC, Intel Xeon).", "r²SCAN response to a field in VASP, 4 runs (98 to 100 atoms): 1,218 to 1,735 s each on 16 vCPUs (AMD EPYC).", "r²SCAN response to a field in VASP (again, by damped steps, as the Born charges had missed their sum rule) (100 atoms): 3,008 s on 16 vCPUs (AMD EPYC).", "r²SCAN+rVV10 force constants in VASP, 4 runs (98 to 100 atoms): 497 to 695 s each on 16 vCPUs (AMD EPYC).", "r²SCAN+rVV10 elastic constants in VASP, 6 runs (98 to 100 atoms): 718 to 1,136 s each on 16 vCPUs (AMD EPYC, Intel Xeon).", "HSE06 levels in VASP, 4 runs (98 to 100 atoms): 160 to 271 s each on 16 vCPUs (AMD EPYC, Intel Xeon).", "r²SCAN optical spectrum in VASP, 4 runs (98 to 100 atoms): 500 to 655 s each on 16 vCPUs (AMD EPYC)."]}